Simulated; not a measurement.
{"formula": "AgMoBr6", "space_group": "R-3", "property": "magnetic ordering temperature, exchange couplings and magnons", "method": {"name": "r²SCAN linear response, with a classical Monte Carlo", "program": "The DFT code and UppASD 6.0.2"}, "notes": ["These values belong to the calculated collinear order, which may well not be the real one, and another order would have others.", "The spins are turned slightly, with all the electrons free to relax, and the energy is mapped on E = −Σ J e·e over pairs of unit vectors, so a positive J favours parallel spins.", "The response leaves out the U with which the crystal was relaxed.", "The Curie–Weiss temperature is much rougher than an ordering temperature, and can have the wrong sign where couplings compete.", "A coupling's neighbours are the number of such pairs that an atom of its first site has, on average.", "The remaining notes are on the crystal's structure and ground state.", "r²SCAN+U+rVV10 can choose the wrong magnetic order, or give one to a crystal that really has none."], "caution": "Some of these results are doubtful; see the notes after them.", "values": {"curie_temperature_K": 368, "mean_field_temperature_K": 435, "curie_weiss_temperature_K": 435, "model_keeps_the_order": true, "magnon_bandwidth_meV": 281, "spin_wave_stiffness_meV_Å2": 2260, "exchange_stiffness_pJ_per_m": 4.2, "mean_spins_with_what_they_induce_μB": {"Mo": 1.0}, "chief_couplings": [{"pair": "Mo–Mo", "distance_Å": 6.45, "neighbours": 6, "J_meV": 8.6}, {"pair": "Mo–Mo", "distance_Å": 7.01, "neighbours": 6, "J_meV": 6.8}, {"pair": "Mo–Mo", "distance_Å": 9.52, "neighbours": 6, "J_meV": 1.6}, {"pair": "Mo–Mo", "distance_Å": 11.17, "neighbours": 6, "J_meV": 0.29}, {"pair": "Mo–Mo", "distance_Å": 11.5, "neighbours": 6, "J_meV": 0.28}, {"pair": "Mo–Mo", "distance_Å": 11.5, "neighbours": 6, "J_meV": 0.03}]}, "structure": {"cell": {"a": 6.447, "c": 17.807}, "sites": [["Ag", "3a", 0, 0, 0], ["Mo", "3b", 0, 0, 0.5], ["Br", "18f", -0.0047, 0.3504, 0.0853]], "relaxed_in": "r²SCAN+U+rVV10 (U = 2.7 eV on Mo)", "starting_structure": "a calculated one from the Alexandria database"}, "ground_state": {"method": "r²SCAN+U+rVV10", "program": "dft", "energy_above_hull_meV_per_atom": 89, "magnetic_order": "ferromagnetic"}, "notes_on_the_results": {"notes": ["An oxide or a halide without a gap is often a false metal, whose couplings can be far from the real crystal's.", "In this calculation it is a metal.", "All of one atom's couplings add up to: Mo +112 meV. The model fades them out between 12 and 24 Å, and each sum is of the faded ones, though the chief couplings are given whole.", "In the model this order is stable against every small turn, so no spiral, canting or other order lies lower.", "Moments this small change their size as they turn, which the model leaves out, so the temperatures may be wrong by a factor of two or more.", "The magnons are from linear spin-wave theory without anisotropy. The higher magnons would be broadened by the electrons' spin flips. The model holds these small moments at a fixed size, so its magnons may be far off.", "The response is on a k-mesh of 432 points, with a smearing of 0.1 eV.", "A metal's distant couplings converge slowly. In our test on 142 metals of up to 16 atoms, by the force theorem, a k-mesh 1.5 times as fine, with the couplings faded out by 36 Å, changed the mean-field temperature by a median 1%. It changed those stiffnesses and magnon speeds that we would give as values by a median 3%, and one in ten by over 14%, and it reversed the order's stability against small turns in 9 of the metals.", "The remaining notes are on the crystal's structure and ground state.", "The crystal comes out as a metal with its U, which suits insulators: a U favours moments, and an order of charges or orbitals that would open a gap can be missed."]}, "run_times": {"this_property": ["r²SCAN single point (8 atoms, 81 k-points, spin-polarised, light settings): 11 s on 4 vCPUs (Intel Xeon).", "r²SCAN single point with exchange couplings (8 atoms, 432 k-points, spin-polarised): 4.2 min on 8 vCPUs (Intel Xeon).", "UppASD, classical Heisenberg Monte Carlo temperature scan with the model's ground state and spin waves (1 spin and 136 couplings per cell, supercells of some thousands of spins): 2.5 min on 2 vCPUs (Intel Xeon).", "Together these used 40 vCPU-minutes."]}}